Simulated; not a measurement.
{"formula": "PdPaS3", "space_group": "P2_1/c", "property": "a calculation that gave no result", "of": {"calculation": "a fit to the energies of spin orders", "settings": {"transition": "Néel"}}, "method": {"name": "a fit to the energies of spin orders, for the crystal as relaxed in r²SCAN", "program": "The DFT code for the ground state"}, "notes": ["The remaining notes are on the crystal's structure and ground state.", "Few compounds of Pa have been made, so a missing competing phase is likelier than usual.", "r²SCAN can choose the wrong magnetic order, or give one to a crystal that really has none."], "caution": "The crystal's structure or ground state is in some doubt; see the notes after the results.", "structure": {"cell": {"a": 7.231, "b": 7.626, "c": 8.53, "beta": 108.35}, "sites": [["Pd", "4e", 0.0873, 0.1907, 0.4407], ["Pa", "4e", 0.2276, 0.625, 0.4201], ["S", "4e", 0.1118, 0.5663, 0.7003], ["S", "4e", 0.2335, 0.5666, 0.1062], ["S", "4e", 0.3971, 0.1835, 0.9973]], "relaxed_in": "r²SCAN", "starting_structure": "a calculated one from the Alexandria database"}, "ground_state": {"method": "r²SCAN", "program": "dft", "energy_above_hull_meV_per_atom": 67, "magnetic_order": "antiferromagnetic"}, "notes_on_the_results": {"notes": ["The calculation in r²SCAN gave no ordering temperature. The couplings were to be fitted to the energies of collinear orders. 14 runs were made, in cells of up to 40 atoms, of which 4 are left out, for moments that changed their sizes or directions. The k-meshes have 24 to 48 points. That leaves too few to fix the couplings, so there are no values. Spins that turn over or change size with their order don't follow a Heisenberg model.", "The remaining notes are on the crystal's structure and ground state.", "The ground state's band edges weren't searched for again with spin–orbit coupling, so its gap with that may be too wide.", "In r²SCAN, a gap as narrow as this crystal's is often half the real one, or less."]}, "run_times": {"this_calculation": ["r²SCAN single point, 18 runs (spin-polarised): from 21 s to 91 s (both of those: 40 atoms, 24 k-points) on 16 vCPUs, summing to 15 min."]}}